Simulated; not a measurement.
{"formula": "V5Ge3B", "space_group": "P6_3/mcm", "property": "pair of antisites", "of": {"defect": "B and Ge on each other's sites", "charge": 0}, "method": {"name": "r²SCAN supercell, relaxed in a fixed cell", "program": "dft", "known_error": "It wasn't checked against measurement; in our tests larger cells changed it by up to 0.52 eV, and may change it by more where the two atoms aren't neighbours or leave their sites."}, "notes": ["Two nearby atoms of unlike elements, from among B, Ge and V, were exchanged in an antiferromagnetic supercell of 108 atoms that repeats every 12.2 Å, and all atoms were relaxed in the fixed cell.", "An element's sites are numbered in the order in which the structure lists them."], "caution": "The crystal's structure or ground state is in some doubt; see the notes after the results.", "values": {"energy_to_exchange_two_nearby_atoms_eV": 2.99}, "structure": {"cell": {"a": 7.344, "c": 4.902}, "sites": [["V", "4d", "1/3", "2/3", 0], ["V", "6g", 0.2416, 0, 0.25], ["Ge", "6g", 0.5997, 0, 0.25], ["B", "2b", 0, 0, 0]], "relaxed_in": "r²SCAN", "starting_structure": "a calculated one from the Materials Project"}, "ground_state": {"method": "r²SCAN", "program": "dft", "energy_above_hull_meV_per_atom": 9, "magnetic_order": "antiferromagnetic"}, "notes_on_the_results": {"notes": ["The cheapest pair that stays exchanged is B–Ge (3.18 Å), whose exchange takes 2.99 eV.", "The mean distance to the atoms that were nearest to each site goes from 2.16 to 2.35 Å with Ge on B's site (6 V) and from 2.65 to 2.55 Å with B on Ge's site (9 V and 2 Ge, which end at 2.38 to 2.92 Å). Those atoms are each site's nearest before the swap, and needn't be so afterwards.", "It has a net moment of 0.53 μB.", "A learned potential (PET-OMat) gave DFT its first guesses, and found no other low minimum by pushing the atoms around this pair, leaving aside any in which it goes back. Also relaxed: Ge–V1 (2.55 Å), 0.77 eV higher; B–V2 (4.08 Å) from its first guess, 2.91 eV higher; B–V2 (4.08 Å) from a pushed guess, 3.00 eV higher. Part of that comparison is only on the relaxation's coarser k-points. B–V2 (2.15 Å) doesn't count, since on relaxing one of the two atoms goes back to its own site. Further pairs were relaxed only with that potential, which puts Ge–V2 (2.63 Å), Ge–V2 (2.56 Å), Ge–V2 (2.71 Å) and B–V1 (4.24 Å) higher, though it can misrank them.", "The remaining notes are on the crystal's structure and ground state.", "DFT often gives a metal weak moments that the real one lacks, so this one's may not be real."]}, "run_times": {"this_property": ["The learned potential PET-OMat, relaxations of a supercell with an antisite pair, 2 runs (108 atoms): 63 s (7 defect positions) and 65 s (1 defect position) on 16 vCPUs (AMD EPYC).", "r²SCAN relaxation in a fixed cell, 7 runs (108 atoms, 16 k-points, spin-polarised): from 5.2 min (5 steps) to 13 min (14 steps) on 16 vCPUs (AMD EPYC), summing to 58 min.", "r²SCAN single point, 9 runs (spin-polarised): from 52 s (18 atoms, 750 k-points) to 10 min (108 atoms, 16 k-points) on 16 vCPUs, summing to 48 min.", "r²SCAN single point (18 atoms, 96 k-points, spin-polarised): 43 s on 4 vCPUs (AMD EPYC).", "r²SCAN single point, 3 runs (108 atoms, 5×5×5 k-mesh, spin-polarised): 12 to 33 min each on 32 vCPUs, summing to 59 min.", "Together these used 60 vCPU-hours.", "Its runs, timed or not, include those on the perfect crystal."]}}